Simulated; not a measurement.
{"formula": "TlGeCl3", "space_group": "P2_1/m", "property": "spin–orbit splittings at the band edges", "method": {"name": "r²SCAN with spin–orbit coupling", "program": "dft", "known_error": "In our tests on 11 semiconductors with no atom heavier than tellurium, r²SCAN's split-off energies were typically 5% under the measured ones (in Carrier and Wei, arXiv:cond-mat/0403409), while its gaps are usually too narrow, and its spin splittings have had only one test against measurement (Sakano et al., arXiv:1205.3005)."}, "notes": ["The bands, and so the gap, were made self-consistent with spin–orbit coupling, with no atom moved.", "The crystal has an inversion, which with time reversal keeps every level twofold, so no band's spins are split.", "Coordinates of k are in the reciprocal axes of the conventional cell.", "The remaining notes are on the crystal's structure and ground state.", "Without spin–orbit coupling, the gap in r²SCAN+rVV10 of a halide of Tl or Pb is typically about 10% too narrow.", "With spin–orbit coupling a gap in r²SCAN+rVV10 is usually too narrow, so it needn't be nearer the real one than the gap without."], "values": {"r²SCAN_gap_without_the_coupling_eV": 3.51, "r²SCAN_gap_with_the_coupling_eV": 3.4, "valence_top_at": "near k = (0.51, 0.26, −0.07)", "conduction_bottom_at": "near k = (0.46, 0, 0.06)", "valence_spin_splitting_meV": 0, "valence_spin_splitting_coefficient_α_eV_Å": 0, "conduction_spin_splitting_meV": 0, "conduction_spin_splitting_coefficient_α_eV_Å": 0}, "structure": {"cell": {"a": 5.695, "b": 6.808, "c": 7.409, "beta": 103.89}, "sites": [["Tl", "2e", 0.1801, 0.25, 0.2843], ["Ge", "2e", 0.415, 0.25, 0.8833], ["Cl", "2e", 0.8155, 0.25, 0.8589], ["Cl", "4f", 0.2983, -0.0003, 0.6696]], "relaxed_in": "r²SCAN+rVV10", "starting_structure": "a calculated one from the Alexandria database"}, "ground_state": {"method": "r²SCAN+rVV10", "program": "dft", "energy_above_hull_meV_per_atom": 0, "magnetic_order": "none"}, "notes_on_the_results": {"notes": ["Without the coupling, neither edge is a threefold level that lies clear of the other bands, so no split-off energy is given."]}, "run_times": {"this_property": ["r²SCAN single point, 2 runs (10 atoms): 7 s (36 k-points) and 13 s (150 k-points) on 4 vCPUs (AMD EPYC).", "r²SCAN single point with band energies (10 atoms, 36 k-points, bands at 100 k-points): 6 s on 16 vCPUs (AMD EPYC).", "r²SCAN single point with band energies, 2 runs (10 atoms, 36 k-points): 7 s (bands at 17 k-points) and 8 s (bands at 38 k-points) on 4 vCPUs (AMD EPYC).", "r²SCAN+SOC single point with band energies (10 atoms, 36 k-points, with a search for the band edges over many further k-points): 15 s on 16 vCPUs (Intel Xeon).", "Together these used 7.9 vCPU-minutes."]}}